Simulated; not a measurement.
{"formula": "V5S4", "space_group": "I4/m", "property": "thermal expansion", "method": {"name": "harmonic phonons by finite displacements in r²SCAN", "program": "Our DFT code for the forces and phonopy 4.13 for the interpolation, with our own scripts for the force constants and sums", "known_error": "In our tests of r²SCAN, 11 of 136 crystals with a measured structure had an imaginary mode, and in 7 crystals whose lowest mode was at 20i to 73i cm⁻¹, VASP's lay within 9 cm⁻¹ of it."}, "notes": ["Those differ slightly, which adds to the error of any difference between the runs, and can by itself fail a check.", "The electrons are smeared by 0.15 eV, which weakens any anomaly that comes from the Fermi surface.", "The k-points can move a metal's low modes far: in our tests a denser mesh raised one by half in one metal, and made a large imaginary one real in another.", "The spectrum is that of this magnetic state, and weak moments that the real metal lacks could hide an instability.", "Wavevectors q are in the reciprocal axes of the conventional cell.", "The remaining notes are on the crystal's structure and ground state.", "r²SCAN can give a metal moments that are too large, or that the real one lacks, and can choose the wrong order."], "values": {"mean_linear_expansion_at_300_K_1e-6_per_K": null}, "structure": {"cell": {"a": 9.061, "c": 3.248}, "sites": [["V", "2a", 0, 0, 0], ["V", "8h", 0.3017, 0.3799, 0], ["S", "8h", 0.0641, 0.2697, 0]], "relaxed_in": "r²SCAN", "starting_structure": "a measured one from the Crystallography Open Database"}, "ground_state": {"method": "r²SCAN", "program": "our DFT code", "energy_above_hull_meV_per_atom": 96, "magnetic_order": "antiferromagnetic"}, "notes_on_the_results": {"notes": ["No expansion was calculated, since the quasi-harmonic approximation needs every phonon to be real.", "There are imaginary modes at 1 of the 11 wavevectors that were calculated. The lowest calculated mode is 44i cm⁻¹ at q = (0, 0, 1/4). It has 86% of its kinetic energy on V and 14% on S, and moves the atoms mostly along c. V moves furthest. So in r²SCAN the crystal would distort at 0 K, but that functional can invent such a mode in a magnetic metal. In our test it gave a stable ferromagnet (hcp Co) a mode of about 250i cm⁻¹ in two codes, where PBEsol has a real one at 266 cm⁻¹."]}, "run_times": {"this_property": ["Our DFT code, r²SCAN single point, 59 runs (spin-polarised): from 15 s (18 atoms, 256 k-points) to 6.2 min (36 atoms, 128 k-points) on 16 vCPUs (AMD EPYC), summing to 2.3 h.", "Our DFT code, r²SCAN single point, 4 runs (72 atoms, 96 k-points, spin-polarised): 7.4 to 8.7 min each on 32 vCPUs (AMD EPYC), summing to 31 min.", "Our DFT code, r²SCAN single point, 29 runs (72 atoms, spin-polarised): from 43 min to 1.7 h (both of those: 64 k-points) on 16 vCPUs (AMD EPYC), summing to 37 h.", "phonopy, phonon spectrum and thermal properties from given force constants (9 atoms): 3 s on 4 vCPUs (AMD EPYC).", "phonopy, phonon density of states from given force constants (9 atoms): 2 s on 4 vCPUs (AMD EPYC).", "Together these used 645 vCPU-hours."]}}